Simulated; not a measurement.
{"formula": "GeTe", "space_group": "R3m", "property": "the elastic constants, and the bulk, shear and Young's moduli, in a hybrid", "method": {"name": "small strains in a hybrid, starting from the crystal as relaxed in PBE0", "program": "dft", "run_in": "PBE0", "as_run": ["The DFT code strained the relaxed crystal in PBE0. Its stresses are corrected for a coarse k-mesh by runs of r²SCAN."], "by_quantity": ["bulk modulus: PBE0, Hill's mean"], "in_general": "The crystal is strained slightly along each independent direction, in the hybrid that relaxed it and its own magnetic order. Each cell's atoms are relaxed on a coarse k-mesh, and r²SCAN's change of stress on a fine one corrects for that, except in a magnetic or correlated insulator, or where a strain nearly closes r²SCAN's gap. The moduli are Hill's means at 0 K. The DFT code relaxes the crystal and each strained cell's atoms, and gives the stresses. Our own scripts combine them and fit the constants."}, "notes": ["The DFT code strained the relaxed crystal in PBE0. Its stresses are corrected for a coarse k-mesh by runs of r²SCAN."], "caution": "Some of these results are doubtful; see the notes after them.", "structure": {"cell": {"a": 4.173, "c": 11.12}, "sites": [["Ge", "3a", 0, 0, 0], ["Te", "3a", 0, 0, 0.4625]], "relaxed_in": "PBE0", "starting_structure": "a calculated one from the Materials Project"}, "values": {"bulk_modulus_in_GPa": 34, "shear_modulus_in_GPa": 25, "Young's_modulus_in_GPa": 61}, "notes_on_the_results": {"notes": ["Elastic constants in GPa (atoms relaxed under strains of about 1%, x along a and y in the plane of a and b): C₁₁ = 92.7, C₁₂ = 20.2, C₁₃ = 19.8, C₃₃ = 33.3, C₄₄ = 31.2, C₁₄ = −18.2.", "A polycrystal, by Hill's mean: bulk modulus 33.6 GPa, shear modulus 25.4 GPa, Young's modulus 60.9 GPa, Poisson's ratio 0.20. The crystal is so anisotropic that the mean is only a rough guide, since Reuss's and Voigt's bounds put the shear modulus between 20.5 and 30.3 GPa.", "Held at PBE0's lattice and not its own, and with its atoms relaxed, r²SCAN gives a bulk modulus of 31.4 GPa and a shear modulus of 23.9 GPa."]}, "run_times": {"this_calculation": ["r²SCAN relaxation in a fixed cell for the elastic constants, 5 runs (2 atoms, 1,024 k-points): from 7 s (3 steps) to 31 s (4 steps) on 4 vCPUs, summing to 85 s.", "PBE0 relaxation in a fixed cell for the elastic constants, 4 runs (2 atoms, 196 k-points): from 10 s to 15 s (both of those: 3 steps) on 16 vCPUs (AMD EPYC), summing to 46 s.", "r²SCAN single point for the elastic constants, 8 runs (2 atoms): from 4 s (196 k-points) to 8 s (1,024 k-points) on 4 vCPUs (AMD EPYC), summing to 42 s.", "Together these used 21 vCPU-minutes."]}}